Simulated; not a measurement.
{"formula": "C2H6KN4O4P", "space_group": "Fdd2", "property": "surface energy and band edges", "of": {"face": "(1 1 1)", "terminations": ["H, with ONH at 0.48 Å beneath it as cut", "K, with O at 0.38 Å beneath it as cut"]}, "method": {"name": "r²SCAN+rVV10 on a slab", "program": "dft"}, "notes": ["The cut breaks 11.0 K–O (2.80 to 3.00 Å) bonds per nm², besides 5.5 H···O (1.82 to 1.86 Å) hydrogen bonds, for the two new faces together.", "The slab's two sides differ, so its energy and stress are their means, and any pair of numbers is in the order of the terminations.", "The slab is bare and stoichiometric. A learned potential (PET-OMat) chose its cut.", "The remaining notes are on the crystal's structure and ground state.", "The gap in r²SCAN+rVV10 is typically 20 to 30% too narrow, by our tests."], "caution": "Some of these results are doubtful; see the notes after them.", "values": {"mean_surface_energy_J_per_m2": null, "ionisation_energy_eV": null, "electron_affinity_eV": null}, "structure": {"cell": {"a": 10.336, "b": 12.542, "c": 10.842}, "sites": [["K", "8a", 0, 0, -0.0043], ["C", "16b", 0.0821, 0.1377, 0.7138], ["P", "8a", 0, 0, 0.3133], ["O", "16b", 0.0178, 0.3607, 0.28], ["O", "16b", 0.032, 0.1003, 0.245], ["N", "16b", 0.0981, 0.2987, 0.9497], ["N", "16b", 0.1219, 0.2288, 0.6562], ["H", "16b", 0.0281, 0.2941, 0.8848], ["H", "16b", 0.0669, 0.2939, 0.679], ["H", "16b", 0.1132, 0.4796, 0.2327]], "relaxed_in": "r²SCAN+rVV10", "starting_structure": "a calculated one from the Materials Project", "slab": {"atoms": 108, "thickness_A": 19.3, "surface_cell": {"a": 7.49, "b": 8.13, "gamma": 116.0}}}, "ground_state": {"method": "r²SCAN+rVV10", "program": "dft", "energy_above_hull_meV_per_atom": 30, "magnetic_order": "none"}, "notes_on_the_results": {"notes": ["As cut, the slab has an electric field inside, from a polar cut or from charge that passes between its sides, and it wasn't relaxed. Another termination of this face needn't have one. Such a field tilts a slab's levels, and makes its energy depend on its thickness. So its figures are unreliable, and none is given as a value."], "on_the_method": {"known_error": "None applies, since it gives no value."}}, "run_times": {"this_property": ["The learned potential PET-OMat, first guess at the structure, which DFT may not use (36 atoms): 17 s on 4 vCPUs (AMD EPYC).", "The learned potential PET-OMat, screening and relaxations of candidate slabs, 5 runs: from 4.2 min (at most 128 atoms, 1 face) to 9.4 min (at most 200 atoms, 4 faces) on 16 vCPUs (AMD EPYC), summing to 32 min.", "r²SCAN+rVV10 relaxation in a fixed cell, 4 runs (cell with vacuum): from 71 s (72 atoms, 9 k-points, 9 steps) to 1.7 min (108 atoms, 4 k-points, 12 steps) on 16 vCPUs (Intel Xeon), summing to 5.6 min.", "r²SCAN+rVV10 single point, 12 runs: from 22 s (108 atoms, 6 k-points, cell with vacuum) to 3.8 min (36 atoms, 616 k-points) on 16 vCPUs, summing to 18 min.", "r²SCAN+rVV10 single point, 4 runs (36 atoms): from 36 s to 46 s (both of those: 36 k-points) on 4 vCPUs (Intel Xeon), summing to 2.7 min.", "r²SCAN+rVV10 single point with band energies, 2 runs (cell with vacuum): 89 s (108 atoms, 9 k-points, bands at 20 k-points) and 3.3 min (180 atoms, 6 k-points, bands at 14 k-points) on 16 vCPUs (Intel Xeon).", "r²SCAN+rVV10 single point with band energies, 2 runs (36 atoms, bands at 1 k-point): 19 s (16 k-points) and 25 s (3×3×3 k-mesh) on 4 vCPUs (Intel Xeon).", "HSE06 single point with band energies (36 atoms, 16 k-points, bands at 3 k-points): 36 s on 16 vCPUs (AMD EPYC).", "HSE06 single point, 2 runs (4 k-points, cell with vacuum): 64 s (72 atoms) and 2.8 min (108 atoms) on 16 vCPUs (Intel Xeon).", "Together these used 18 vCPU-hours.", "These runs were for 4 cuts of its faces together."]}}